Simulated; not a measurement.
{"formula": "Li7CoN4", "space_group": "P4_2/nmc", "property": "band gap", "method": {"name": "HSE06, without phonons or spin–orbit coupling, but for the values that name the coupling", "program": "dft", "known_error": "In our tests on eight compounds of Cr, Fe, Co or Ni without moments, HSE06's gap was always wider than the measured one, by 0.5 to 2.3 eV, about as much as it lay above plain r²SCAN's."}, "notes": ["HSE06's band edges were sought on its k-mesh, at points where the ground state's bands lie at or near their edges, and where its own levels pointed to a narrower gap. So a place that symmetry doesn't fix is usually taken from those bands, and is only rough.", "Coordinates of k are in the reciprocal axes of the conventional cell."], "values": {"band_gap_eV": 1.75, "gap_type": "indirect", "valence_top_at": "Γ", "conduction_bottom_at": "near k = (0.47, 0.03, 0.26)", "least_direct_gap_eV": 1.9, "least_direct_gap_at": "Γ", "band_gap_with_spin_orbit_eV": 1.76}, "structure": {"origin_choice": 2, "cell": {"a": 6.657, "c": 4.779}, "sites": [["Li", "2a", 0.75, 0.25, 0.75], ["Li", "4d", 0.25, 0.25, 0.1492], ["Li", "8f", 0.011, 0.989, 0.25], ["Co", "2b", 0.75, 0.25, 0.25], ["N", "8g", 0.25, 0.5244, 0.9582]], "relaxed_in": "r²SCAN", "starting_structure": "a guess, made by putting other elements into another crystal's structure, and relaxing or resizing it with learned potentials"}, "ground_state": {"method": "r²SCAN", "program": "dft", "energy_above_hull_meV_per_atom": 0, "band_gap_eV": 0.41, "magnetic_order": "none"}, "notes_on_the_results": {"notes": ["The gap with spin–orbit coupling is HSE06's, plus the 0.01 eV that the coupling adds to the gap in r²SCAN on this structure."]}, "run_times": {"this_property": ["HSE06 single point with band energies (24 atoms, 64 k-points, bands at 2 k-points): 17 s on 16 vCPUs (AMD EPYC).", "r²SCAN+SOC single point with band energies (24 atoms, 72 k-points, with a search for the band edges over many further k-points): 12 s on 16 vCPUs (Intel Xeon).", "Together these used 7.7 vCPU-minutes.", "Of these, the runs added for a study of the band edges with spin–orbit coupling (methods run: r²SCAN+SOC) used 3.2 vCPU-minutes.", "A calculation may also rest on runs that weren't added for it."]}}